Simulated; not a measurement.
{"formula": "YZn2Ge2", "space_group": "Cmcm", "property": "optical response and colour of a metal", "method": {"name": "r²SCAN", "program": "dft", "known_error": "In our tests on 21 metals, its reflectance near 633 nm missed the measured one by 4 percentage points in the median, but by 19 to 28 in copper, TiN and AuAl₂, and in an earlier test by 38 in VN."}, "notes": ["The spectrum is that of independent particles, without local fields or spin–orbit coupling. The free electrons' damping isn't calculated, but taken as 0.1 eV. The transitions between bands are smeared by 0.1 eV, and their lifetimes, which would smooth peaks and dips, are left out.", "A reflectance is a flat surface's at normal incidence, and the colour is that of its mirror reflection in daylight. They and ε are means over polarisations. The film is free-standing and has that mean ε, and the sunlight is AM1.5G. The sphere is far smaller than the wavelength, and a value for a range is a mean over photon energy. The dip is the lowest clear local minimum from 390 to 750 nm, and its place is only rough.", "The lowest plasmon is taken as the first energy at which ε₁ rises through zero with an ε₂ under 2, or under 5 if that zero is sharp. The strongest peak of energy loss can lie far higher. Over 8 eV ε₁ often grazes zero, so the plasmon can be many eV wide, and another zero could have counted. Its energy hasn't been tested against measurement."], "values": {"unscreened_plasma_energy_of_free_electrons_eV": 4.94, "least_unscreened_plasma_energy_over_polarisations_eV": 3.38, "polarisation_of_plasmon_and_onset": "along c", "lowest_plasmon_eV": 15.4, "interband_onset_eV": null, "reflectance_percent": {"450 nm": 55, "550 nm": 56, "633 nm": 55, "650 nm": 55}, "permittivity_at_633_nm": {"ε1": 3.8, "ε2": 26}, "dip_in_reflectance": {"wavelength_nm": 420, "reflectance_percent": 52}, "interband_ε2": {"0.5 eV": 59, "0.75 eV": 43, "1 eV": 28, "1.25 eV": 27, "1.5 eV": 23, "2 eV": 26, "3 eV": 18, "5 eV": 7.6}, "colour_CIELAB": {"L*": 80, "a*": -1, "b*": 2, "C*": 2}, "sunlight_absorbed_by_an_opaque_piece_percent": 40, "daylight_through_a_10_nm_film_percent": 18, "width_of_hyperbolic_range_eV": 0.0, "absorption_of_a_small_sphere_in_water_um2_per_um3": {"400 to 700 nm": 12, "700 to 1350 nm": 5.5}, "mean_interband_ε2_from_800_to_2500_nm": 34}, "structure": {"cell": {"a": 3.975, "b": 23.236, "c": 3.976}, "sites": [["Y", "4c", 0, 0.1495, 0.25], ["Zn", "4c", 0, 0.5398, 0.25], ["Zn", "4c", 0, 0.9622, 0.25], ["Ge", "4c", 0, 0.3893, 0.25], ["Ge", "4c", 0, 0.7505, 0.25]], "relaxed_in": "r²SCAN", "starting_structure": "a calculated one from the Alexandria database"}, "ground_state": {"method": "r²SCAN", "program": "dft", "energy_above_hull_meV_per_atom": 82, "magnetic_order": "none"}, "notes_on_the_results": {"notes": ["The free electrons' plasma energy is 4.94 eV (5.4 along a, 3.4 along b and 5.7 along c). The plasmon is given for light polarised along c, where the crystal conducts best. That polarisation's ε₁ first rises through zero at 1.66 eV, but with an ε₂ of 18 that is too damped to count as a plasmon. The lowest zero that is sharp, or has little loss, is the plasmon at 15.40 eV.", "For light polarised along c, the ε₂ of the transitions between bands is already over 1 at 0.3 eV, the lowest energy that is looked at, so no onset is given. A clear window, in which it stays under 1 just above the plasmon, is looked for only where the plasmon lies under 5 eV.", "At 633 nm, depending on the polarisation, it reflects 54% along a, 60% along b and 53% along c, a contrast of 7 points.", "The absorption of a small sphere of it in water has no strong, clear peak between 0.5 and 5 eV, but rises to 58 μm² per μm³ by 5 eV. The sphere's plasmon needs ε₁ near −3.5 and a small ε₂.", "From 2.05 eV to 3.19 eV, ε₁ is negative for one polarisation and positive for another, and that is the widest of several such stretches. But to count as hyperbolic it has to be larger in size than ε₂ in both, and no such range is 0.05 eV wide. Within that stretch it comes nearest at 2.40 eV, where ε is 3.9 + 21i along a, −7.6 + 22i along b and −0.04 + 20i along c."]}, "run_times": {"this_property": ["r²SCAN single point with independent-particle optics (10 atoms, 432 k-points, 128 bands, k·p interpolation between the k-points): 3.8 min on 4 vCPUs (Intel Xeon)."]}}